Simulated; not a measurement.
{"film": "RhSi", "face": "MnP-type RhSi(011)", "precursor": "Rh(CH2CHCH2)(CO)2", "co_reactants": ["SiCl4", "H2"], "about": "A calculated cycle of thermal atomic layer deposition (ALD), in growth on one face of the film itself, so it says nothing of nucleation on another material. Its values are calculated, and use a measurement only where they say so. The precursor and the process may never have been tried, and volatility wasn't calculated. * marks an adsorbed species, (g) a gas and (s) a solid. Formulas show which atoms are joined, and no multiple bonds.", "caveat": "In rev-vdW-DF2's tests of this slab with Cl, CO and an adatom, a finer k-mesh than the energies' moved an energy of adsorption by up to 0.02 eV (1.2%), and more held layers by 0.05 eV (3.8%), where the percentages are of those energies' mean size. The film is taken to be this form of the crystal, though it may grow in another, or be amorphous.", "series": ["Thermal ALD on MnP-type RhSi(011) with SiCl4 and then H2, in which the metal's precursor changes", "Thermal ALD on MnP-type RhSi(011) from Rh(CH2CHCH2)(CO)2, in which the co-reactant changes", "Thermal ALD from Rh(CH2CHCH2)(CO)2 and SiCl4 and then H2, in which the film or its face changes"], "conditions": "Rh(CH2CHCH2)(CO)2 at 10 Pa for 2 s, then SiCl4 at 100 Pa for 10 s, then H2 at 100 Pa for 10 s, each followed by 5 s in vacuum.", "method": {"slab": "The slab was cut from the crystal at rev-vdW-DF2's lattice (a = 5.570, b = 3.107, c = 6.393 Å), and is 7.0 Å thick, with its lowest 50% of atoms held and Si outermost. In rev-vdW-DF2 it had the lowest surface energy of 38 endings of 9 low-index faces that aren't polar, each in its smallest cell, at chemical potentials midway between those of the film's equilibria with its two neighbouring solids.", "dft": "Plane-wave PAW DFT in our DFT code. Each adsorbed fragment and each step was calculated alone on a slab about 11 to 14 Å wide. Learned potentials proposed poses and paths, and rev-vdW-DF2 gave the structures and the adsorbates' harmonic vibrations. r²SCAN+rVV10, optB88-vdW and RPBE are single points on those. optB88-vdW is close kin to rev-vdW-DF2, so their agreement shows little. RPBE has no dispersion, and can leave a molecule unbound on those structures, which acts as a false barrier to its landing, so its kinetics means little for bulky precursors.", "network": "The steps were listed by rule: the loss of each ligand, the scissions of small fragments, chosen transfers of H and of ligands, and the ways to volatile products. A step outside that list may be faster. A metal complex or silane that any of our cycles doses is taken only in the pose in which it lands, even where a step makes it on the face. Some have a form that is lower by 0.2 to about 2 eV, so such a step can be far too slow. A larger ligand breaks down only by the one or two routes that a rough search with the learned potential PET-MAD found easiest, and takes H in one order. That choice matters: for one Ru precursor, adding other cycles' carbon fragments cut the growth 7 to 600 times, and the precursor's own deposition thousands of times.", "rates": "Harmonic transition-state theory, on the adsorbates' own modes less a saddle's lowest, with those under 50 cm⁻¹ raised to that, and ideal gases with their full entropy. There's no tunnelling, and equivalent paths count once. Diffusion and a molecule's landing in its adsorbed state are assumed to have no barrier. An atom joins or leaves a solid, with no barrier, as a bare adatom. On a flat face a lone one usually lies well above the solid, so the last ligand may leave more easily at a real step or island. A metal atom can also do so with one of the face's O, as at a kink, and in a further run with one halogen. Either can give etching, which may or may not be real. Where DFT's layers of a compound film's own elements, or of Al or Zn, gather into islands, atoms also pass straight between those and the solids, which can speed etching as well as growth, though a step's values are a lone adatom's. Other atoms first have to leave theirs.", "simulation": "Our own mean-field rate equations, with 15 sites a nm² and nothing fitted to measurements, ran from the clean face for up to 100 cycles. Residues can go on building up for thousands, so even a growth that isn't marked as still changing may later fall, or stop. By-products never return, one with a metal, Si or B but no C or H leaves no faster than its vapour pressure in that functional allows (where it isn't also a reactant, and the calculated solids and 100 Pa of O2 can make it up; RPBE's is often many powers of ten above the others', and can give false etching), and the face keeps its structure. In a cycle, residues stay on top and block the face, and a solid that their chemical potentials favour is only noted. The precursor was also run by itself, on the steps that all its cycles on this face share, and once more with its metal's carbides, nitrides, oxides and phosphides free to grow and one atomic layer of the film within reach. Any carbon of its own can also become graphite, with no barrier, in a third such run, and in no other. In those three its own O, and its N except on a nitride, are crowded as its other fragments are. No other solid has a surface of its own, so the model can miss the growth of an oxide that ends a real window. The cycles ended sooner only where they repeated exactly, or were very slow to integrate. Any others are marked as still changing if their deposit varied by over 5% plus 0.005 atoms a nm² in the last 30, unless they swing. A swing's mean can depend on the time steps. The metal and each calculated compound of the film's two elements can grow, with no barrier to nucleation or to mixing, though a bare metal atom reaches a compound only through its pure solid, and one atomic layer of the earlier film can react in each cycle, or in the whole of a reactant's run by itself. Many windows rest on that depth. Si or B that nothing takes up stays adsorbed, so its dose limits itself by assumption. Bare foreign adatoms that are under 1e-20 a site name no solid, unless the face also holds islands of them, or bare carbon chains. A gas whose solids weren't calculated is assumed to have another halide's vapour pressure: RhCl3 takes RhI3's. In rev-vdW-DF2 at 300 °C, 37 pairs of one metal's like chlorides, bromides and iodides, of which at least one was under 100 Pa, differed by a mean 0.8 powers of ten (6% of the free energy of vaporisation), and Mo's and Rh's fluorides by up to 4.", "crowding": "A fragment's binding weakens as in DFT's layers of it, or of one with the same two or more atoms other than H, and steeply beyond the densest, which a small cell can make too sharp for a large ligand. Any other, and NH3, is raised by the layer's spreading pressure times its van der Waals footprint, and if it's volatile by at most its binding. Any attraction in DFT's layers is left out, unless single atoms gather into islands. A gas with a calculated vapour pressure counts as volatile above 1e-4 Pa, a sharp switch that can itself start or stop the growth. Only this cycle's own layers lend their curves, so another cycle on this face may crowd the same fragment differently. A molecule that may lie on top of the layer takes almost no room, so one that evaporates slowly can pile up past a layer. A metal complex's saddle is raised as its reactants are, and any other by the mean of its two sides. There are no hydrogen bonds between unlike species, so NH3 and H2O are hindered too much. In 5678 of our rev-vdW-DF2 calculations of a fragment or a saddle in a layer of another, made after this rule was chosen, the mean rise was 0.52 eV, and 0.80 eV by this rule, whose mean error was 0.50 eV (77% of the rises' mean size). 40% of those layers were of O, CO, Cl or F, and 75% on pure metals. A full layer can jam, since a step's products need their whole size in it, which can give a false lack of growth. Growth can be very sensitive to those sizes: making one residue 7% smaller cut one cycle's a hundredfold, and giving fragments that differ only in H their own sizes, in place of one, moved some onsets by over 200 K, in several functionals alike. The model also assumes that H crowds only H, that bare metal atoms crowd only each other, that a co-reactant's own O, N, halogen, Si, B, Al or Zn species crowd only each other (but for O beside a halide or oxide precursor), and that all the rest crowd each other. In DFT's layers those groups do crowd each other. The assumption stands in for a real layer's defects and for reactions on top of it, so the groups' amounts can add up to more than a real face holds. One further run has a single group. Where a layer was calculated in two cells, and its lone fragment binds more strongly in the wider one than in the narrower, that gain is left out, as is any smaller repulsion."}, "checks_against_measurements": ["This model missed our pass mark against published processes (70% of each outcome right, and temperatures within 50 K, better than guessing their median and 75% in order). So did an earlier version, whose cases guided its changes. It ran at its own doses, on flat faces, and is fitted to no case, but wasn't built blind to any. Growth counted, self-limited or not, at any temperature that the paper tried, unless one foreign solid stayed favoured. The figures are rev-vdW-DF2's. Its new cases are too few for a pass. Of 6 processes that grew the metal, it grew it in 3, but all of those are just old cases with one more dose. In 6 that grew an oxide or a nitride, it grew no metal, but nothing else either. For 7 precursors, its temperatures of decomposition were a mean 219 K from the published ones (42% of the absolute temperature; +162 K with its sign), or 120 K (23%; +40 K) if their carbon can become graphite, against 85 K for guessing their median. Many of the published ones are only upper bounds, and one is disputed. On the old cases, which are no test of the changes, it grew the metal in 19 of the 24 that did (RPBE in 4, and rev-vdW-DF2 in 2 if every adsorbate crowds every other), and wrongly in 3 of the 11 that didn't. It was off by 78 K (16%; +58 K) in 18 lowest reported temperatures of growth, against 47 K for guessing, and by 267 K (50%; +255 K) in 8 of decomposition, or 126 K (24%; +37 K) with graphite, against 86 K. Temperatures outside 50 to 650 °C count as those ends, and without graphite 9 of the 15 precursors didn't decompose below 650 °C. Most of the processes that grew the metal burn the ligands of Ru, Rh or Ir, and none confirms the model's growth from a chloride, or of a silicide or an aluminide.", "Against the tabulated enthalpies of 26 whole reactions of 12 precursors (halides, carbonyls and RuO₄), for each molecule of precursor, the mean absolute error was 1.57 eV (47% of the mean size) in rev-vdW-DF2, 1.59 (47%) in r²SCAN+rVV10, 1.94 (57%) in optB88-vdW and 1.76 (52%) in RPBE. Every one was too far uphill in every method, so the methods' spread doesn't show this error. VASP repeated three of them in all but RPBE, and was a further 0.05 to 0.36 eV uphill (2% to 13% of the error). In rev-vdW-DF2, 93 differences between them of over 0.3 eV (5.1 on average) were 15% off, and 95% had the right sign. So rev-vdW-DF2 missed our pass mark (0.5 eV and 15%). For 3 that burn two precursors' ligands, the mean absolute error was 5.53 eV (8.9% of the mean size) in rev-vdW-DF2, 4.46 (7.1%) in r²SCAN+rVV10, 5.67 (9.1%) in optB88-vdW and 4.88 (7.8%) in RPBE. So rev-vdW-DF2 missed our pass mark (the same).", "Against 15 barriers of small molecules on Ru, Rh, Ir and NiAl, derived from measurements (three are those of functionals that match molecular beams, one of them RPBE), the mean absolute error was 0.41 eV (46% of the mean size) in rev-vdW-DF2, 0.50 (55%) in r²SCAN+rVV10, 0.35 (39%) in optB88-vdW and 0.16 (18%) in RPBE. On average rev-vdW-DF2 put the 7 from the gas 0.56 eV (77%) too low, the 5 splittings on the surface 0.29 eV (31%) too low and the 3 recombinations 0.28 eV (22%) too high. In rev-vdW-DF2, 29 differences between them of over 0.2 eV (0.87 on average) were 58% off, and 86% had the right sign. So rev-vdW-DF2 missed our pass mark (0.2 eV and 25%, with differences under 50% off and 85% right in sign). RPBE met it. Trends between faces are barely tested. No measured case had a halogen, a precursor or a large ligand, or was on Mo or a silicide.", "Against 9 binding energies of H, O and small molecules on Ru, Rh and Ir, derived from measurements, the mean absolute error was 0.33 eV (29% of the mean size) in rev-vdW-DF2, 0.49 (43%) in r²SCAN+rVV10, 0.33 (29%) in optB88-vdW and 0.29 (25%) in RPBE. In rev-vdW-DF2, all of them were too strong. RPBE's error is mostly that of NH₃ and two alkanes, which it binds too weakly or not at all. In rev-vdW-DF2, 7 differences between them of over 0.2 eV (0.61 on average) were 25% off, and 100% had the right sign. So rev-vdW-DF2 missed our pass mark (0.2 eV and 25%, with differences under 50% off and 85% right in sign). Trends between faces are barely tested. No measured case had a halogen, a precursor or a large ligand, or was on Mo or a compound."], "this_network": {"fragments": 77, "steps": {"with a saddle": 105, "with no saddle on their lowest proposed path": 7, "with an estimated top": 5, "dropped, since a fragment of theirs falls apart by itself": 1, "left out for want of a value": 1}, "layers": 17, "left_out": ["Rh(CH2CHCH2)* + H* → Rh* + CH3CHCH2*"]}, "how_steps_are_given": "Each functional's list is the reaction energy and the barrier (electronic, in eV), and log10 of the rate constant per second at 200, 300 and 400 °C. All are for the bare face, and count from reactants that lie apart, so crowding changes them. A rate is the constant times each reactant's coverage, and a landing's is for one site at its dose's pressure. The bonds and the prefactor are rev-vdW-DF2's, and the prefactor goes with the electronic barrier at 300 °C. The lists of fastest steps rank only scissions, chosen transfers and desorption, and not additions or most other reverse steps, which may be faster.", "cycle": {"simulation": "rev-vdW-DF2's at 250 °C", "outcome": "self-limited growth, off the film's composition", "its last cycle's balance for each Rh atom, to two figures, without traces but with side reactions, which an endless supply of gas can make huge": "Rh(CH2CHCH2)(CO)2(g) + 0.45 H2(g) → 0.99 Rh(s) + 0.93 CH3CHCH2(g) + 0.062 CH2CCH2(g) + 2 CO(g)", "route": "One closed route along that cycle's net flows, for one unit of Rh. Others run beside it, so its net reaction needn't be the balance. On balance this route takes up no SiCl4.", "net": {"reaction": "Rh(CH2CHCH2)(CO)2(g) + 1/2 H2(g) → Rh(s) + CH3CHCH2(g) + 2 CO(g)", "electronic energy, and free energy at 200, 300 and 400 °C with each gas at 1 bar, in eV": {"rev-vdW-DF2": [0.66, -0.41, -0.63, -0.84], "r²SCAN+rVV10": [0.69, -0.37, -0.59, -0.81], "optB88-vdW": [0.62, -0.44, -0.66, -0.88], "RPBE": [0.76, -0.31, -0.53, -0.74]}, "agreement": "The functionals agree on the sign at 300 °C, where they differ by up to 0.13 eV, or 22% of its mean size.", "by_other_methods": {"about": "Enthalpy at 298 K, partly from measurement. The gases and the solid's free atoms are in each method, in Gaussians, with rev-vdW-DF2's vibrations. The atoms condense by their elements' measured enthalpies of sublimation (CRC Handbook, 2000), and a compound forms from its elements in rev-vdW-DF2. It has no spin–orbit coupling, whose lowering of a heavy atom would put deposition further downhill. No rate or simulation uses it. Against the tabulated enthalpies of 12 reductions of gaseous halides and oxides by H₂, the mean absolute error was 0.46 eV (20% of the mean size) in ωB97M-V, 0.55 (23%) in ωB97M(2) and 0.35 (15%) in CCSD(T). So ωB97M-V missed our pass mark (0.5 eV and 15%). On the 26 reactions by which the slabs' methods were checked, the mean absolute error was 0.72 eV (21% of the mean size) in ωB97M-V, 0.85 (25%) in ωB97M(2) and 0.32 (9.4%) in CCSD(T). On the 3 that burn ligands, the mean absolute error was 1.68 eV (2.7% of the mean size) in ωB97M-V, 1.68 (2.7%) in ωB97M(2) and 0.32 (2.1%) in CCSD(T) (on the 1 that gave a value). No scored case had Rh or Ir.", "enthalpy_at_25_°C_eV": {"CCSD(T)": -0.06, "ωB97M-V": -0.48, "ωB97M(2)": 0.17}}}, "doses": [{"dose": "Rh(CH2CHCH2)(CO)2", "sum": "Rh(CH2CHCH2)(CO)2(g) → Rh(s) + 1/2 CH3CHCH2(g) + 1/2 CH2CHCH* + 2 CO(g)", "steps": [{"step": "Rh(CH2CHCH2)(CO)2(g) → Rh(CH2CHCH2)(CO)2*", "rev-vdW-DF2": [-2.82, 0.0, 3.8, 3.7, 3.7], "r²SCAN+rVV10": [-3.15, 0.0, 3.8, 3.7, 3.7], "optB88-vdW": [-2.73, 0.0, 3.8, 3.7, 3.7], "RPBE": [-1.04, 0.0, 3.8, 3.7, 3.7]}, {"step": "Rh(CH2CHCH2)(CO)2* → Rh(CH2CHCH2)(CO)* + CO*", "rev-vdW-DF2": [-0.21, 0.5, 8.4, 9.3, 10.0], "r²SCAN+rVV10": [-0.16, 0.57, 7.6, 8.6, 9.4], "optB88-vdW": [-0.3, 0.42, 9.2, 10.0, 10.5], "RPBE": [-0.4, 0.41, 9.4, 10.1, 10.6], "bonds_at_the_saddle": "Rh–C 4.05 Å", "log10_prefactor": 13.7}, {"step": "Rh(CH2CHCH2)(CO)* → Rh(CO)* + CH2CHCH2*", "note": "Its top isn't a converged saddle, but is held where a learned potential's was.", "rev-vdW-DF2": [0.32, 0.48, 7.6, 8.5, 9.2], "r²SCAN+rVV10": [0.36, 0.55, 6.9, 7.9, 8.7], "optB88-vdW": [0.31, 0.44, 8.0, 8.9, 9.5], "RPBE": [0.2, 0.36, 8.9, 9.6, 10.1], "log10_prefactor": 12.8}, {"step": "CH2CHCH2* → CH2CHCH* + H*", "times": "1/2", "rev-vdW-DF2": [0.12, 0.94, 3.6, 5.2, 6.3], "r²SCAN+rVV10": [0.05, 0.99, 3.1, 4.8, 5.9], "optB88-vdW": [0.11, 0.97, 3.4, 5.0, 6.2], "RPBE": [0.23, 0.99, 3.2, 4.8, 6.0], "bonds_at_the_saddle": "C–H 1.19 Å", "log10_prefactor": 13.5}, {"step": "CH2CHCH2* + H* → CH3CHCH2*", "times": "1/2", "rev-vdW-DF2": [0.0, 0.62, 7.1, 8.2, 9.0], "r²SCAN+rVV10": [0.06, 0.7, 6.3, 7.5, 8.3], "optB88-vdW": [-0.02, 0.68, 6.5, 7.7, 8.5], "RPBE": [-0.05, 0.69, 6.3, 7.6, 8.4], "bonds_at_the_saddle": "C–H 1.47 Å", "log10_prefactor": 13.6}, {"step": "CH3CHCH2* → CH3CHCH2(g)", "times": "1/2", "rev-vdW-DF2": [0.96, 0.96, 8.3, 9.9, 11.1], "r²SCAN+rVV10": [1.1, 1.1, 6.8, 8.7, 10.0], "optB88-vdW": [1.02, 1.02, 7.6, 9.4, 10.6], "RPBE": [0.26, 0.26, 13.0, 13.1, 13.1], "log10_prefactor": 18.4}, {"step": "Rh(CO)* → Rh* + CO*", "rev-vdW-DF2": [0.85, 1.24, -0.5, 1.8, 3.4], "r²SCAN+rVV10": [0.98, 1.32, -1.3, 1.1, 2.9], "optB88-vdW": [0.84, 1.16, 0.4, 2.5, 4.0], "RPBE": [0.93, 1.08, 1.3, 3.3, 4.7], "bonds_at_the_saddle": "Rh–C 2.69 Å", "log10_prefactor": 12.7}, {"step": "CO* → CO(g)", "times": "2", "rev-vdW-DF2": [1.28, 1.28, 3.1, 5.3, 6.8], "r²SCAN+rVV10": [1.32, 1.32, 2.7, 5.0, 6.5], "optB88-vdW": [1.23, 1.23, 3.6, 5.7, 7.2], "RPBE": [0.81, 0.81, 8.1, 9.4, 10.4], "log10_prefactor": 16.6}, {"step": "Rh* → Rh(s)", "reaction_energy_eV": {"rev-vdW-DF2": -0.7, "r²SCAN+rVV10": -0.77, "optB88-vdW": -0.65, "RPBE": -0.54}}]}, {"dose": "H2", "sum": "1/2 CH2CHCH* + 1/2 H2(g) → 1/2 CH3CHCH2(g)", "steps": [{"step": "H2(g) → H2*", "times": "1/2", "rev-vdW-DF2": [-0.05, 0.0, 5.8, 5.7, 5.7], "r²SCAN+rVV10": [-0.05, 0.0, 5.8, 5.7, 5.7], "optB88-vdW": [-0.07, 0.0, 5.8, 5.7, 5.7], "RPBE": [0.01, 0.01, 5.8, 5.7, 5.7]}, {"step": "H2* → 2 H*", "times": "1/2", "note": "Its top is the highest of several saddles.", "rev-vdW-DF2": [-0.52, 0.21, 8.6, 8.8, 9.0], "r²SCAN+rVV10": [-0.69, 0.15, 9.3, 9.4, 9.5], "optB88-vdW": [-0.55, 0.32, 7.4, 7.8, 8.1], "RPBE": [-0.46, 0.39, 6.7, 7.3, 7.7], "bonds_at_the_saddle": "H–H 1.30 Å", "log10_prefactor": 10.7}, {"step": "CH2CHCH* + H* → CH2CHCH2*", "times": "1/2", "rev-vdW-DF2": [-0.12, 0.82, 4.5, 6.1, 7.2], "r²SCAN+rVV10": [-0.05, 0.95, 3.2, 5.0, 6.2], "optB88-vdW": [-0.11, 0.85, 4.2, 5.8, 6.9], "RPBE": [-0.23, 0.75, 5.3, 6.7, 7.7], "bonds_at_the_saddle": "C–H 1.19 Å", "log10_prefactor": 13.3}, {"step": "CH2CHCH2* + H* → CH3CHCH2*", "times": "1/2", "values": "as above"}, {"step": "CH3CHCH2* → CH3CHCH2(g)", "times": "1/2", "values": "as above"}]}]}, "competing_reactions": {"fastest_steps_of_each_reactant_and_ligand": {"Rh(CH2CHCH2)(CO)2*": [{"step": "Rh(CH2CHCH2)(CO)2* → Rh(CO)2* + CH2CHCH2*", "rev-vdW-DF2": [-0.45, 0.15, 12.2, 12.5, 12.7], "r²SCAN+rVV10": [-0.45, 0.16, 12.0, 12.3, 12.5], "optB88-vdW": [-0.54, 0.06, 13.0, 13.1, 13.1], "RPBE": [-0.83, 0.0, 13.0, 13.1, 13.1], "bonds_at_the_saddle": "Rh–C 2.67 Å", "log10_prefactor": 13.7}, {"step": "Rh(CH2CHCH2)(CO)2* + H* → Rh(CO)2* + CH3CHCH2*", "note": "Its top isn't a converged saddle, but is held where a learned potential's was.", "rev-vdW-DF2": [-0.45, 9.5, 10.2, 10.7], "r²SCAN+rVV10": [-0.39, 0.45, 8.7, 9.5, 10.1], "optB88-vdW": [-0.56, 0.32, 10.1, 10.7, 11.1], "RPBE": [-0.88, 0.28, 10.6, 11.1, 11.4], "log10_prefactor": 13.5}, {"step": "Rh(CH2CHCH2)(CO)2* → Rh(CH2CHCH2)(CO)* + CO*", "values": "as above"}, {"step": "Rh(CH2CHCH2)(CO)2* → Rh(CH2CHCH2)(CO)2(g)", "rev-vdW-DF2": [2.82, 2.82, -9.8, -4.8, -1.2], "r²SCAN+rVV10": [3.15, 3.15, -13.4, -7.7, -3.7], "optB88-vdW": [2.73, 2.73, -8.9, -4.0, -0.5], "RPBE": [1.04, 1.04, 9.2, 10.9, 12.2], "log10_prefactor": 20.1}], "SiCl4*": [{"step": "SiCl4* → SiCl4(g)", "rev-vdW-DF2": [0.43, 0.43, 11.7, 12.3, 12.6], "r²SCAN+rVV10": [0.51, 0.51, 10.9, 11.6, 12.1], "optB88-vdW": [0.56, 0.56, 10.4, 11.2, 11.7], "RPBE": [-0.28, 0.0, 13.0, 13.1, 13.1], "log10_prefactor": 16.1}, {"step": "SiCl4* → SiCl3* + Cl*", "rev-vdW-DF2": [0.88, 3.3, 4.9, 6.0], "r²SCAN+rVV10": [-1.42, 1.02, 1.8, 3.7, 5.0], "optB88-vdW": [-1.32, 0.88, 3.3, 4.9, 6.0], "RPBE": [-0.91, 1.16, 0.3, 2.5, 4.0], "bonds_at_the_saddle": "Cl–Si 2.15 Å", "log10_prefactor": 12.6}], "H2*": [{"step": "H2* → H2(g)", "rev-vdW-DF2": [0.05, 0.05, 11.7, 11.7, 11.6], "r²SCAN+rVV10": [0.05, 0.05, 11.7, 11.7, 11.6], "optB88-vdW": [0.07, 0.07, 11.6, 11.5, 11.5], "RPBE": [-0.01, 0.0, 12.4, 12.3, 12.1], "log10_prefactor": 12.2}, {"step": "H2* → 2 H*", "values": "as above"}], "CH2CHCH2*": [{"step": "CH2CHCH2* → CH2CHCH* + H*", "values": "as above"}, {"step": "CH2CHCH2* → CH2CCH2* + H*", "rev-vdW-DF2": [0.42, 1.26, 1.0, 3.0, 4.5], "r²SCAN+rVV10": [1.33, 0.2, 2.4, 3.9], "optB88-vdW": [0.43, 1.4, -0.5, 1.7, 3.4], "RPBE": [0.63, 1.48, -1.3, 1.1, 2.8], "bonds_at_the_saddle": "C–H 1.72 Å", "log10_prefactor": 14.1}], "CO*": [{"step": "CO* → CO(g)", "values": "as above"}, {"step": "CO* → C* + O*", "rev-vdW-DF2": [1.58, 2.48, -13.8, -9.2, -6.0], "r²SCAN+rVV10": [1.52, 2.57, -14.7, -10.0, -6.7], "optB88-vdW": [1.5, 2.41, -13.0, -8.6, -5.5], "RPBE": [1.65, 2.48, -13.8, -9.2, -6.0], "bonds_at_the_saddle": "C–O 2.26 Å", "log10_prefactor": 12.6}]}, "the_precursor_alone": {"about": "One dose and purge of the precursor on the clean face at 400 °C, in rev-vdW-DF2's simulation.", "gases_given_off_less_taken_up_per_nm2": {"CO(g)": 83, "Rh(CH2CHCH2)(CO)2(g)": -42, "CH3CHCH2(g)": 23, "CH2CCH2(g)": 14, "C2H2(g)": 6.9, "H2(g)": 0.53, "C2H4(g)": 0.073}, "left_on_each_nm2": {"C2*": 0.12, "Rh*": 0.094}, "one_of_its_routes": "Rh(CH2CHCH2)(CO)2(g) → Rh(s) + 1/2 CH3CHCH2(g) + 1/2 CH2CCH2(g) + 2 CO(g)", "steps": [{"step": "Rh(CH2CHCH2)(CO)2(g) → Rh(CH2CHCH2)(CO)2*", "values": "as above"}, {"step": "Rh(CH2CHCH2)(CO)2* → Rh(CH2CHCH2)(CO)* + CO*", "values": "as above"}, {"step": "Rh(CH2CHCH2)(CO)* → Rh(CH2CHCH2)* + CO*", "note": "Its top isn't a converged saddle, but is held where a learned potential's was.", "rev-vdW-DF2": [0.4, -2.2, 0.3, 2.1], "r²SCAN+rVV10": [0.49, 1.59, -4.5, -1.5, 0.5], "optB88-vdW": [0.44, -2.1, 0.4, 2.1], "RPBE": [0.36, 1.43, -2.8, -0.2, 1.6], "log10_prefactor": 12.4}, {"step": "Rh(CH2CHCH2)* → Rh* + CH2CHCH2*", "note": "Its lowest proposed path had no saddle. Any further barrier is the height of a pose on that path over the lowest one.", "rev-vdW-DF2": [0.77, 1.04, 1.8, 3.8, 5.1], "r²SCAN+rVV10": [0.86, 1.14, 0.7, 2.9, 4.4], "optB88-vdW": [0.7, 0.99, 2.4, 4.2, 5.5], "RPBE": [0.77, 1.18, 0.3, 2.5, 4.1], "log10_prefactor": 12.9}, {"step": "CH2CHCH2* → CH2CCH2* + H*", "times": "1/2", "values": "as above"}, {"step": "CH2CHCH2* + H* → CH3CHCH2*", "times": "1/2", "values": "as above"}, {"step": "CH3CHCH2* → CH3CHCH2(g)", "times": "1/2", "values": "as above"}, {"step": "CH2CCH2* → CH2CCH2(g)", "times": "1/2", "rev-vdW-DF2": [1.84, 1.84, -0.6, 2.6, 4.9], "r²SCAN+rVV10": [2.06, 2.06, -3.0, 0.7, 3.2], "optB88-vdW": [1.79, 1.79, -0.1, 3.1, 5.3], "RPBE": [0.94, 0.94, 9.0, 10.6, 11.7], "log10_prefactor": 18.8}, {"step": "CO* → CO(g)", "times": "2", "values": "as above"}, {"step": "Rh* → Rh(s)", "values": "as above"}]}, "by_thermodynamics": {"about": "Each reactant's most favourable overall reaction by itself or with the film, whatever its rate, among the calculated solids and this network's gases, by rev-vdW-DF2's free energy at 300 °C.", "Rh(CH2CHCH2)(CO)2": {"reaction": "4 RhSi(s) + Rh(CH2CHCH2)(CO)2(g) → Rh5Si3(s) + SiO2(s) + 15/4 C(s) + 5/4 CH4(g)", "electronic energy, and free energy at 200, 300 and 400 °C with each gas at 1 bar, in eV": {"rev-vdW-DF2": [-7.3, -6.84, -6.76, -6.67], "r²SCAN+rVV10": [-7.89, -7.44, -7.36, -7.26], "optB88-vdW": [-7.48, -7.03, -6.95, -6.85], "RPBE": [-5.54, -5.08, -5.0, -4.91]}, "agreement": "The functionals agree on the sign at 300 °C, where they differ by up to 2.36 eV, or 36% of its mean size."}, "SiCl4": "none", "H2": "none"}, "decomposition_in_the_gas": {"method": "Single points in Gaussian bases in our DFT code, on PBE0-D3(BJ) structures, for the single steps that a search with the learned potential OrbMol-v2 found likeliest. Saddles have transition-state theory's rates, and bonds that break without one a ceiling, from rejoining at every collision. The rates are for 10 Pa of the vapour in 100 Pa of N2, and are forward ones alone, so less is lost where the products rejoin. Surfaces, chains and routes of several steps aren't counted, and can be far faster. Against 5 measured rates of silanes' and aluminium alkyls' eliminations at high pressure, the rates were off by a mean factor of 18.1 in ωB97M-V, 19.8 in PBE0-D3(BJ) and 86.0 in r²SCAN-D4. As free-energy barriers, in ωB97M-V, 8 differences between them of over 0.2 eV (0.68 on average) were 29% off, and 100% had the right sign. So ωB97M-V missed our pass mark (tenfold, with differences under 50% off and 85% right in sign). No transition metal's rate was checked, nor the slowing at low pressure. These rates aren't in the simulation.", "Rh(CH2CHCH2)(CO)2": {"fastest_at_400_°C": "Rh(CH2CHCH2)(CO)2 → Rh(CH2CHCH2)(CO) + CO", "log10 of a ceiling on the calculated channels' forward rate per second at 200, 300 and 400 °C": {"ωB97M-V": [-1.3, 1.8, 3.7], "PBE0-D3(BJ)": [-3.8, 0.0, 2.5], "r²SCAN-D4": [-5.3, -1.3, 1.5], "ωB97M(2)": [-3.3, 0.4, 2.8], "CCSD(T)": [-2.2, 1.2, 3.3]}}, "SiCl4": {"fastest_at_400_°C": "SiCl4 → SiCl3 + Cl", "log10 of a ceiling on the calculated channels' forward rate per second at 200, 300 and 400 °C": {"ωB97M-V": [-33.7, -25.2, -19.3], "PBE0-D3(BJ)": [-31.8, -23.6, -18.0], "r²SCAN-D4": [-31.6, -23.5, -17.9], "ωB97M(2)": [-33.3, -24.9, -19.1], "CCSD(T)": [-32.7, -24.4, -18.6]}}, "H2": {"fastest_at_400_°C": "H2 → 2 H", "log10 of a ceiling on the calculated channels' forward rate per second at 200, 300 and 400 °C": {"ωB97M-V": [-39.8, -31.6, -25.8], "PBE0-D3(BJ)": [-38.0, -30.1, -24.5], "r²SCAN-D4": [-39.4, -31.3, -25.6], "ωB97M(2)": [-39.8, -31.6, -25.8], "CCSD(T)": [-40.2, -31.9, -26.1]}}}}, "simulated_growth": {"about": "Simulated every 25 °C. Growth is the metal's atoms a nm² in the last cycle, and counts from 0.15. It's unlimited, as in chemical vapour deposition, if it's over 30 or if a dose of the precursor by itself still deposits over a quarter as much after 200 to 1,900 s of it, on the shared steps, which lack any traps or routes that this cycle's add. That deposit may then still be changing, by tenfold or more. What one reactant deposits otherwise is named at about that share, and etching is a net loss of the metal. Such rates assume an endless supply of gas. Self-limited growth needn't be saturated, since the cycle may clear the residues that stop a reactant by itself. A window is where growth is self-limited, the metal's share of the deposit is within 9 at.% of the film's, the precursor doesn't go on depositing with its residues, and no foreign solid is named. One is named only if it's favoured at the end of every dose (in unlimited growth, of the precursor's), among the elements and the incomplete set of compounds, nearly all binary, that were calculated. The face also has to hold over one atom a nm² of each of its foreign elements, even if only in whole ligands, so a solid may be favoured within a window too. Of several, the one that gains most for each of its atoms is named, though another may be more stable. All four functionals put every checked deposition from a halide, a carbonyl or RuO4 too far uphill, by about half of its enthalpy's mean size, so a lack of growth, or etching, may be false even where they agree.", "doubt": "Any metal from the precursor by itself grows at this compound face's rates, though it would soon cover the face, so such growth may be false. The precursor's carbon has no sink in the model's main runs, so any that stays shuts the face, and limits the growth by assumption. A lack of deposition by the precursor alone, or a window's upper end, is therefore no sign that it's stable. In the other limit, if its carbon can also become graphite with no barrier, which may be too easy, the precursor alone first goes on depositing at 300 °C in rev-vdW-DF2. Only bare C atoms and chains become graphite, so any other fragments can jam the face, and delay that by over 100 K.", "rev-vdW-DF2": {"outcomes": {"50 to 150 °C": "no growth of RhSi", "175 to 325 °C": "self-limited growth, off the film's composition", "350 to 650 °C": "unlimited growth, off the film's composition, with solid C favoured"}, "°C": [100, 150, 200, 250, 300, 350, 400], "Rh in a cycle": [0, 0.12, 2.6, 4.0, 8.8, 14, 42], "Si in a cycle": [0, 0, 0, 0.025, 0.13, 0.37, 0.54], "Rh from the precursor alone, with no sink for its carbon": [0, 0.0074, 0.025, 0.013, 0.43, 14, 41], "Rh from the precursor alone, if its residues can form solids, and its carbon graphite, with no barrier": [0, 0.0074, 0.025, 0.013, 0.47, 14, 45], "C left in broken ligands by its first dose": [3.2, 7.8, 9.2, 0.93, 0.27], "at_150_°C_where_the_cycles_give_no_growth": {"left_on_each_nm2": {"Rh(CO)2*": 3.3, "Cl*": 1.4, "Rh(CO)*": 0.35}, "most_limiting_step": "Rh(CO)* → Rh* + CO*, in the dose and purge of H2. Its barrier on the bare face is 1.24 eV. Made ten times faster both ways, it raises the growth a few cycles later from 0.12 to 0.48, the most of 7 tried that pile up no residue. Over the last 20 of 200 more cycles the mean growth is 0.48 with that haste, and 0.12 without. It makes a bare adatom, which real growth may not need."}}, "r²SCAN+rVV10": {"outcomes": {"50 to 175 °C": "no growth of RhSi", "200 to 350 °C": "self-limited growth, off the film's composition", "375 to 650 °C": "unlimited growth, off the film's composition, with solid C favoured"}, "°C": [100, 150, 200, 250, 300, 350, 400], "Rh in a cycle": [0, 0.017, 0.73, 3.1, 4.0, 5.9, 13], "Si in a cycle": [0, 0, 0, 0, 0.024, 0.11, 0.29], "Rh from the precursor alone, with no sink for its carbon": [0, 0, 0, 0.027, 0.04, 0.91, 12], "Rh from the precursor alone, if its residues can form solids, and its carbon graphite, with no barrier": [0, 0, 0, 0.027, 0.043, 1.0, 14], "C left in broken ligands by its first dose": [1.8, 2.2, 5.3, 5.2, 1.8], "at_175_°C_where_the_cycles_give_no_growth": {"left_on_each_nm2": {"Rh(CO)2*": 3.5, "Cl*": 0.88, "Rh(CO)*": 0.21}, "most_limiting_step": "Rh(CO)* → Rh* + CO*, in the dose and purge of H2. Its barrier on the bare face is 1.32 eV. Made ten times faster both ways, it raises the growth a few cycles later from 0.074 to 0.27, the most of 7 tried that pile up no residue. Over the last 20 of 200 more cycles the mean growth is 0.27 with that haste, and 0.074 without. It makes a bare adatom, which real growth may not need."}}, "optB88-vdW": {"outcomes": {"50 to 125 °C": "no growth of RhSi", "150 °C": "self-limited growth, off the film's composition", "175 °C": "self-limited growth, off the film's composition, with solid C favoured", "200 to 350 °C": "self-limited growth, off the film's composition", "375 to 650 °C": "unlimited growth, off the film's composition, with solid C favoured"}, "°C": [100, 150, 200, 250, 300, 350, 400], "Rh in a cycle": [0.019, 0.93, 2.9, 4.1, 9.7, 11, 16], "Si in a cycle": [0, 0, 0, 0.017, 0.11, 0.45, 0.76], "Rh from the precursor alone, with no sink for its carbon": [0, 0, 0.019, 0, 0.06, 1.6, 16], "Rh from the precursor alone, if its residues can form solids, and its carbon graphite, with no barrier": [0, 0, 0.019, 0, 0.064, 17], "still_changing_in_the_last_cycle": "100 °C", "C left in broken ligands by its first dose": [2.7, 0.44, 4.2, 8.4, 15, 15, 0.033], "at_125_°C_where_the_cycles_give_no_growth": {"left_on_each_nm2": {"Rh(CO)2*": 3.5, "Cl*": 2.6}, "most_limiting_step": "Rh(CO)* → Rh* + CO*, in the dose and purge of H2. Its barrier on the bare face is 1.16 eV. Made ten times faster both ways, it raises the growth a few cycles later from 0.075 to 0.27, the most of 5 tried that pile up no residue. Over the last 20 of 200 more cycles the mean growth is 0.27 with that haste, and 0.075 without. It makes a bare adatom, which real growth may not need."}}, "RPBE": {"outcomes": {"50 to 125 °C": "no growth of RhSi", "150 to 225 °C": "self-limited growth, off the film's composition", "250 to 600 °C": "unlimited growth, off the film's composition, with solid C favoured", "625 to 650 °C": "unlimited growth, off the film's composition"}, "°C": [100, 150, 200, 250, 300, 350, 400], "Rh in a cycle": [0.027, 0.75, 3.6, 4.7, 8.2, 43, 310], "Si in a cycle": [0, 0, 0, 0, 0, 0, 0], "Rh from the precursor alone, with no sink for its carbon": [0, 0.022, 0.0064, 1.2, 7.5, 43, 310], "Rh from the precursor alone, if its residues can form solids, and its carbon graphite, with no barrier": [0, 0.022, 0.0064, 1.2, 7.5, 43, 310], "earlier_cycles_that_did_grow_where_the_last_doesn't,_if_ten_or_more": {"100 °C": 23}, "C left in broken ligands by its first dose": [0.072, 0.21, 4.8, 11, 1.5, 0.011, 0], "at_125_°C_where_the_cycles_give_no_growth": {"left_on_each_nm2": {"Rh(CH2CHCH2)*": 3.8, "Rh*": 0.066}, "most_limiting_step": "CH2CHCH2* + H* → CH3CHCH2*, in the dose and purge of H2. Its barrier on the bare face is 0.69 eV. Made ten times faster both ways, it raises the growth a few cycles later from 0.12 to 0.31, the most of 7 tried that pile up no residue. Over the last 20 of 200 more cycles the mean growth is 0.31 with that haste, and 0.12 without."}}, "rev-vdW-DF2, if every adsorbate crowds every other": {"50 to 150 °C": "no growth of RhSi", "175 to 325 °C": "self-limited growth, off the film's composition", "350 to 650 °C": "unlimited growth, off the film's composition, with solid C favoured"}, "rev-vdW-DF2, if a metal atom can join or leave the film with one halogen, as at a kink": {"50 to 150 °C": "no growth of RhSi", "175 to 325 °C": "self-limited growth, off the film's composition", "350 to 650 °C": "unlimited growth, off the film's composition, with solid C favoured"}}, "one_simulated_cycle": {"about": "Cycle 68 of rev-vdW-DF2's simulation at 250 °C, on each nm². Only the largest amounts are given.", "doses": [{"dose": "Rh(CH2CHCH2)(CO)2", "gases_given_off_less_taken_up": {"CO(g)": 8.0, "Rh(CH2CHCH2)(CO)2(g)": -4.0, "CH3CHCH2(g)": 1.7, "H2(g)": 0.29, "CH2CCH2(g)": 0.11}, "left_after_its_purge": {"CH2CHCH*": 2.1, "Cl*": 1.5}, "change_in_solids": {"Rh(s)": 4.0}}, {"dose": "SiCl4", "gases_given_off_less_taken_up": {"CH2CCH2(g)": 0.14, "SiCl4(g)": -0.025, "CH3CHCH2(g)": 0.022, "H2(g)": 0.0055}, "left_after_its_purge": {"CH2CHCH*": 1.9, "Cl*": 1.6}, "change_in_solids": {"Rh(s)": -0.048, "Rh2Si(s)": 0.021}}, {"dose": "H2", "gases_given_off_less_taken_up": {"H2(g)": -2.1, "CH3CHCH2(g)": 2.0, "HCl(g)": 0.098, "C2H4(g)": 0.041}, "left_after_its_purge": {"Cl*": 1.5}, "change_in_solids": {}}]}, "simulated_window_up_to_400_°C": {"rev-vdW-DF2": "none", "r²SCAN+rVV10": "none", "optB88-vdW": "none", "RPBE": "none", "agreement": "No functional has one.", "rev-vdW-DF2, if every adsorbate crowds every other": "none", "rev-vdW-DF2, if the steps whose tops weren't found have no barrier": "none", "rev-vdW-DF2, if a metal atom can join or leave the film with one halogen, as at a kink": "none", "self-limited growth, without the window's other conditions": {"rev-vdW-DF2": "175 to 325 °C", "r²SCAN+rVV10": "200 to 350 °C", "optB88-vdW": "150 to 350 °C", "RPBE": "150 to 225 °C"}}}